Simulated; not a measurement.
{"formula": "Ge(TeO3)2", "space_group": "P2_1/c", "property": "point defect", "of": {"defect": "Cl on O's site", "site": ["O", "4e", 0.1867, 0.0877, 0.2383]}, "method": {"name": "r²SCAN supercell at one k-point, searched from several starting structures in PBEsol, relaxed in VASP, given its energies by single points in our DFT code, corrected for its size, and set against HSE06's band edges", "program": "VASP 6.6.1 for the supercells' structures, with our DFT code for their energies, our DFT code for the band edges and the permittivity, and pydefect 0.10.1 for the correction", "known_error": "Twenty donors' levels were 0.15 eV from measured ones on average, but the seven deeper than 0.1 eV were 0.4 off and the worst 1.4; formation energies were 0.5 eV off for Schottky and Frenkel pairs, nearly all in halides, and a like calculation of neutral oxygen vacancies was 0.8 eV off. All those tests but the oxygen vacancies' had VASP's energies for the supercells, and not our DFT code's. The cells weren't relaxed again in our DFT code, which would usually change the energies only slightly. A capture's relaxation and emission peak are more sensitive to that."}, "notes": ["Charges from +1 to −1 were calculated, in a supercell of 72 atoms whose images lie 10.5 Å apart. There, at one mean-value k-point, away from Γ, VASP relaxed twelve defect structures with PBEsol, and then, with r²SCAN, the best at each charge that the defect held. A relaxation stops, often at its first step in the second functional, once it is predicted to gain under 4 meV more in the first or 8 meV in the second, and that gain is counted. One that runs out of steps may have up to 50 meV left. The size correction (after Kumagai and Oba) uses a static permittivity of 7.6 to 9.2 by axis. Of three sites it is on the one that is lowest at a charge of +1, by 0.14 and 0.18 eV in PBEsol. Its other charges were started only there, and on another site its levels may differ.", "The remaining notes are on the crystal's structure and ground state.", "The gap in r²SCAN is typically 20 to 30% too narrow, by our tests."], "caution": "Some of these results are doubtful; see the notes after them.", "structure": {"cell": {"a": 5.249, "b": 7.129, "c": 8.955, "beta": 124.51}, "sites": [["Ge", "2a", 0, 0, 0], ["Te", "4e", 0.3, 0.1565, 0.7804], ["O", "4e", 0.1867, 0.0877, 0.2383], ["O", "4e", 0.2742, 0.7076, 0.588], ["O", "4e", 0.2882, 0.1477, 0.9887]], "relaxed_in": "r²SCAN", "starting_structure": "a measured one from the Crystallography Open Database"}, "values": {"host_band_gap_eV": 5.38, "stable_charges": [1, 0, -1], "transition_levels": [{"charges": "+1/0", "above_valence_band_eV": 3.15, "below_conduction_band_eV": 2.23}, {"charges": "0/-1", "above_valence_band_eV": 4.11, "below_conduction_band_eV": 1.27}], "formation_energy_with_fermi_level_at_valence_band_top_eV": {"+1": -0.98, "0": 2.17, "-1": 6.28}, "formation_energy_with_fermi_level_in_mid_gap_eV": 1.71, "growth_for_these_energies": {"favours_the_defect": "most", "chemical_potentials_from_elements_at_0_K_eV": {"Cl": -1.2, "O": -1.61}, "in_equilibrium_with": ["Cl₂ gas at 1000 K and 1 bar", "elemental Te", "solid GeO₂ from the Materials Project"]}, "unpaired_electrons": {"+1": 0, "0": 1, "-1": 0}, "capture_of_a_carrier": {"charge_before": 0, "captures": "hole", "zero_phonon_line_eV": 3.15, "relaxation_energy_eV": 1.34, "mean_phonon_energy_meV": 40, "huang_rhys_factor": null, "classical_barrier_to_nonradiative_capture_eV": 0.62, "emission_peak_if_radiative_eV": 1.82, "emission_width_at_300_K_eV": 0.67}}, "ground_state": {"method": "r²SCAN", "program": "our DFT code", "energy_above_hull_meV_per_atom": 0, "magnetic_order": "none"}, "notes_on_the_results": {"notes": ["Aligned by the mean electrostatic potential, HSE06's valence-band top lies 0.62 eV below r²SCAN's, and its conduction-band bottom 0.30 eV above r²SCAN's, whose gap is 4.46 eV with the supercell's settings. These values leave out spin–orbit coupling, which narrows the ground state's gap by 0.09 eV. Unless it is said below, a deep level stays put while those edges move, so its depth changes by that edge's shift.", "The formation energies and levels are from single points in our DFT code with r²SCAN, at the same k-point, on the structures that VASP relaxed: the perfect cell's and the defect's at charges of +1, 0 and −1. The elements' energies are our DFT code's too, as the chemical potentials are. The structures, the spins, the orbitals that decide which states count and the relaxation that follows a capture are VASP's. So are r²SCAN's own gap and band edges above, and the energy by which the perfect crystal traps a carrier, which therefore compares only roughly with the energies here.", "At a charge of +1, it has 1 Ge at 2.39 Å, 2 Te at 2.56 to 3.04 Å and 2 O at 2.80 Å, where O had 1 Ge at 1.88 Å, 2 Te at 1.89 to 3.02 Å and 2 O at 2.75 Å, and lies 0.5 Å off the site. At a charge of 0, with one unpaired electron and 69% of the atoms' spin on one Te, it has 1 Ge at 2.37 Å, 1 O at 2.87 Å and 2 Te at 2.91 to 2.96 Å, where O had 1 Ge at 1.88 Å, 2 Te at 1.89 to 3.02 Å and 1 O at 2.67 Å, and lies 0.8 Å off the site. At a charge of −1, it has 1 Ge at 2.38 Å, 1 O at 2.84 Å and 1 Te at 2.86 Å, where O had 1 Ge at 1.88 Å, 2 Te at 1.89 to 3.02 Å and 1 O at 2.67 Å (of which 1 Te is now 3.17 Å away), and lies 1.0 Å off the site.", "At a charge of 0 the defect can capture a hole from the valence-band top, which frees 3.15 eV. The atoms then move, by 10.1 amu^½ Å in mass-weighted distance, and give 1.34 eV to phonons, so the emission peaks at 1.82 eV. Of that relaxation, 0.27 eV is the correction for the cell's size, mostly for the ions' polarisation beyond it. The motion and its forces are only those within the cell. By the forces that set off that motion, the phonons' mean energy is 40 meV, and so the Huang–Rhys factor is 34. That makes the band 0.54 eV wide at half its height in the cold, and 0.67 eV at 300 K. The two states' parabolas cross 0.62 eV up, which is the classical barrier to capture without light. Any error in HSE06's gap passes into these energies. Stiff modes rule the phonons' mean energy, and far softer ones the atoms' motion, so that Huang–Rhys factor can't be trusted. The hole is taken from its band's edge, though by this method it first traps itself in this crystal, by 0.50 eV, which would lower the zero-phonon line by as much. In our tests in GaN, this method's emission peaks were 0.15 to 0.9 eV too low.", "Cl₂ and O₂ are taken as no richer than at 1000 K and 1 bar, and all else is at 0 K. With the Fermi level less than 0.98 eV above the valence-band top its energy is below zero, so it would form until it had pushed the Fermi level back. The supercell's shape and volume were held, and the strain around this Cl reaches its images, so the formation energies may be too high or too low.", "Only the nearest neighbours are listed, so longer bonds may be left out. HSE06 often makes so wide a gap too narrow, by a few tenths of an eV or, in the widest, by over 2 eV, so levels may lie further from one edge or both than is given, and one just inside the true gap may be missed. The edges' error also passes into the formation energies of charged states, and of those with a shallow or localised carrier."]}, "run_times": {"this_property": ["Our DFT code, r²SCAN single point, 5 runs: from 9 s (18 atoms, 36 k-points) to 93 s (72 atoms, 1 k-point, spin-polarised) on 4 vCPUs, summing to 4.7 min.", "Our DFT code, HSE06 single point with band energies (18 atoms, 24 k-points, bands at 4 k-points): 73 s on 16 vCPUs (AMD EPYC).", "Our DFT code, r²SCAN single point with band energies (18 atoms, 64 k-points, bands at 4 k-points): 19 s on 4 vCPUs (AMD EPYC).", "Our DFT code, r²SCAN DFPT Γ-point phonons, permittivity and Born charges with their ground state (18 atoms, 36 k-points, further k-points of its own for the field's response): 38 s on 16 vCPUs (AMD EPYC).", "pydefect, finite-size charge corrections, 13 runs: 2 to 3 s each on 4 vCPUs (AMD EPYC), summing to 32 s.", "Its runs, timed or not, include those on the perfect crystal, and any on an element, but not those behind its hull of competing phases."]}}